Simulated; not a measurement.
{"property": "XPS core-level shifts at a defect", "host": "cuprite Cu₂O", "formula": "Cu2O", "space_group": "Pn-3m", "defect": "Na on a site of Cu next to Zn on a site of Cu", "symbol": "Na_Cu–Zn_Cu(+1)", "charge": 1, "series": ["Core-level shifts of Na in cuprite Cu₂O", "Core-level shifts of Zn in cuprite Cu₂O", "Core-level shifts of the host's atoms around a guest on a site of Cu next to Zn on a site of Cu in cuprite Cu₂O"], "method": "Every value is calculated by DFT, and not measured, in the plane-wave PAW program VASP 6.6.1. The cell has 120 sites, on a lattice from r²SCAN in our DFT code, with one mean-value k-point, a cutoff of 410 eV, a finer grid for the density than usual and the PAW files Cu, Na_pv, O and Zn. The start is the lowest state of this charge in an earlier search of many sites, shapes and spins, in r²SCAN and HSE06. Its relaxation is in the meta-GGA r²SCAN, as a closed shell. That state's bonds, charges and core levels are used to choose at most three atoms, within 5.5 Å of the defect. On that structure, r²SCAN, the screened hybrid HSE06 and the GGA PBEsol give each one's binding energy as the difference of two total energies (ΔSCF), without and with a whole core hole. Its electron leaves the cell, the valence electrons relax, and the atoms and the other core electrons are held. The hole has no spin, and there is no spin–orbit coupling. Such an energy holds a constant of the PAW file, so only its shift is given, from a reference in the same supercell. Our own code aligns each cell with the perfect one by its far atoms' core levels, and takes out the potential of a charged defect's images, as Kumagai and Oba's point charges (Phys. Rev. B 89, 195205) in the crystal's calculated static permittivity. Bader charges are from critic2, with the smooth valence density summed in the whole density's basins, so they can differ from all-electron ones. The warm-ups start from neutral atoms' density, which in a charged cell draws a harmless warning from VASP's mixer (BRMIX).", "definitions": "A positive shift is to a higher binding energy. It's that between two peaks of one sample, with one Fermi level, in the limit of few defects. A defect that moves the Fermi level also moves all the peaks together, which isn't counted. A charged defect's own potential is counted, with no screening by free carriers or by a nearby defect of the other sign. The initial-state part is from the Kohn–Sham core level in the ground state, and the screening part is the rest, which is negative where the electrons screen the hole better than at the reference. The final state is the one that an SCF with a closed shell reached, and there are no satellites, widths or intensities. Few atoms lie beside a dilute defect, so a shift doesn't show that its peak could be seen. A small v is a vacancy.", "lab_check": "This method missed its lab check, whose mark was a mean miss of 25%. On 36 shifts of a host's atom with one or two known bonds changed, r²SCAN's mean miss was 0.63 eV, or 56% of the measured shifts' mean size (59% in HSE06 and 52% in PBEsol). Of the 34 that were measured at 0.3 eV or more, it gave 33 the right sign and 1 almost no shift, but it gave the smaller shift of Si–H in silicon the wrong sign. All are lines of O, C, Si, Ge or As, so no metal's line was checked, and none was measured at a lone defect in a bulk crystal. They are of the same bond at a surface, at an interface or in a film, where its strain, screening and charge differ. Our shift was too large in 13 of the 14 where our defect was charged (mostly O–H), and too small in 15 of the 22 where it was neutral. On 6 shifts between two forms of a guest, mostly in heavily doped or implanted samples, r²SCAN's mean miss was 2.55 eV (89%), with every sign right. Most of that miss is from two shifts in SiO₂ between forms of opposite charge, which it made about 2.5 times too large.", "known_error": "In our tests in r²SCAN, a cell about twice as large moved 35 shifts at 16 charged defects by a mean 0.02 eV (1.5% of their mean size) and at most 0.08, and 12 shifts at 6 neutral ones by a mean 0.04 eV (6%) and at most 0.15, at a deep defect in silicon. A cutoff of 600 eV with harder PAW files for the light elements moved 20 shifts by a mean 0.01 eV (0.7%). Like atoms' core levels in the perfect cells differ by up to 0.04 eV, and mostly by under 0.01, so a shift of under 0.1 eV means little. Searching 61 defects again, with three times the random moves, found a lower state at 7 of their 183 stable charges (4%).", "lines": [{"line": "Na 1s", "atom": "Na1", "which": "the defect's own Na", "neighbours_in_r²SCAN": "2 O at 2.11 to 2.12 Å", "Bader_charge_in_r²SCAN_e": 0.84, "against": "the line of Na_Cu(0) in the same crystal", "shift_eV": {"r²SCAN": 0.56, "HSE06": 0.6, "PBEsol": 0.55}, "agreement_between_methods": "The three methods agree on the sign. They span 0.05 eV, or 9% of their mean size.", "parts_in_r²SCAN_eV": {"initial_state": 0.54, "screening": 0.02}, "alignment_and_images_included_in_r²SCAN_eV": 0.41, "reference_sites_in_r²SCAN": [{"neighbours": "2 O at 2.10 Å", "Bader_charge_e": 0.84}]}, {"line": "Zn 2p", "atom": "Zn2", "which": "the defect's own Zn", "neighbours_in_r²SCAN": "2 O at 1.83 to 1.86 Å", "Bader_charge_in_r²SCAN_e": 1.0, "against": "the line of Zn_Cu(+1) in the same crystal", "note": "With the hole the lowest empty level lies only 0.12 eV in r²SCAN above the highest filled one, at this k-point. So some charge may have fallen towards that hole, or another final state may lie close by, and this shift is less sure. With the hole in the reference the lowest empty level lies only 0.05 eV in r²SCAN above the highest filled one, at this k-point, and the far atoms feel only part of the charge that they do of a hole in the perfect crystal (66% in r²SCAN). So some charge may have fallen towards that hole, or another final state may lie close by, and this shift is less sure.", "shift_eV": {"r²SCAN": -0.23, "HSE06": -0.29}, "no_value": {"PBEsol": "Its reference gave no value. With the core hole, the far atoms feel about half of the usual charge or less, by a rough test of ours. So unless a filled defect level is only polarised, the valence band may have given the defect much of an electron, leaving a hole spread over the cell, whose energy this cell can't give."}, "agreement_between_methods": "The two methods agree on the sign. They span 0.06 eV, or 23% of their mean size.", "parts_in_r²SCAN_eV": {"initial_state": -0.28, "screening": 0.05}, "alignment_and_images_included_in_r²SCAN_eV": -0.05, "reference_sites_in_r²SCAN": [{"neighbours": "2 O at 1.85 Å", "Bader_charge_e": 1.02}]}, {"line": "O 1s", "atom": "O3", "which": "the O whose bonds the defect changes most, or one of several such, which is on or near a site of its own, 1.8 Å from the nearest part of the defect", "neighbours_in_r²SCAN": "1 Zn at 1.83 Å, 2 Cu at 1.83 Å and 1 Na at 2.12 Å", "Bader_charge_in_r²SCAN_e": -1.16, "against": "the line of O in the perfect crystal", "shift_eV": {"r²SCAN": 0.04, "HSE06": 0.18, "PBEsol": -0.02}, "agreement_between_methods": "The three methods don't settle the sign, as at least one is within 0.1 eV of zero. They span 0.20 eV.", "parts_in_r²SCAN_eV": {"initial_state": 0.02, "screening": 0.02}, "alignment_and_images_included_in_r²SCAN_eV": 0.38, "reference_sites_in_r²SCAN": [{"neighbours": "4 Cu at 1.84 Å", "Bader_charge_e": -1.1}]}], "structure_in_r²SCAN": {"shape": "One Na lies on a 2-fold site of Cu, with 2 O at 2.11 to 2.12 Å. One Zn lies 0.56 Å from a 2-fold site of Cu, with 2 O at 1.83 to 1.86 Å. Those two atoms are 3.49 Å apart.", "largest_force_eV_per_Å": 0.02, "triplet_above_the_closed_shell_at_this_structure_and_k_point_eV": 0.92, "nearest_and_most_shifted_atoms": {"columns": "atom, x, y and z (Å from the defect's middle), Bader charge (e), and initial-state shift (eV; Cu 2p, Na 1s, O 1s and Zn 2p) from its own site in the perfect crystal, or for one of the defect's own atoms from its reference", "rows": ["Na1 0.168 1.220 1.236 +0.84 +0.54", "Zn2 -0.167 -1.220 -1.235 +1.00 -0.28", "O3 -0.935 -0.057 -0.042 -1.16 +0.02", "O4 1.316 -2.025 -2.023 -1.13 +0.74", "O5 1.476 2.392 2.404 -1.14 -0.54", "Cu6 -1.941 -1.003 -3.125 +0.55 +1.03", "Cu7 -1.938 -3.140 -0.999 +0.55 +1.01", "Cu8 0.329 -3.146 -3.136 +0.55 +0.64", "Cu9 -1.991 1.095 -0.994 +0.55 +0.57", "Cu10 -2.004 -1.032 1.083 +0.55 +0.56", "Cu11 -1.971 1.156 3.393 +0.54 +0.48", "Cu12 -1.977 3.379 1.171 +0.54 +0.47", "Cu13 0.236 1.159 -3.091 +0.55 +0.65", "O14 -2.995 -2.037 -2.025 -1.09 +0.60", "Cu15 0.226 -3.100 1.146 +0.55 +0.63", "Cu16 0.216 -1.031 3.367 +0.54 +0.46", "O17 -0.813 0.054 -4.120 -1.09 +0.58"]}, "references": {"Na_Cu(0)": "One Na lies on a 2-fold site of Cu, with 2 O at 2.10 Å.", "Zn_Cu(+1)": "One Zn lies on a 2-fold site of Cu, with 2 O at 1.85 Å."}, "primitive_cell_Å": ["4.2470 0.0000 0.0000", "0.0000 4.2470 0.0000", "0.0000 0.0000 4.2470"], "supercell_matrix": [[-2, 1, 2], [2, -2, 1], [2, 1, 2]], "nearest_image_Å": 12.7}, "run_times": ["r²SCAN relaxation in VASP, with core levels and a triplet's single point, 3 runs (120 atoms): 956 to 23,447 s each on 16 vCPUs (AMD EPYC).", "r²SCAN relaxation of the perfect cell in VASP, with core levels (120 atoms): 454 s on 16 vCPUs (AMD EPYC).", "r²SCAN single point in VASP, and its Bader charges in critic2, 4 runs (120 atoms): 353 to 504 s each on 16 vCPUs (AMD EPYC, Intel Xeon).", "r²SCAN single points without a core hole and with each, in VASP, from a semilocal warm-up, 4 runs (120 atoms): 516 to 1,446 s each on 16 vCPUs (AMD EPYC, Intel Xeon).", "HSE06 single point without a core hole, in VASP, from a semilocal warm-up, 4 runs (120 atoms): 1,558 to 2,066 s each on 16 vCPUs (AMD EPYC, Intel Xeon).", "HSE06 single point with a core hole, in VASP, from a semilocal warm-up, 6 runs (120 atoms): 1,105 to 2,401 s each on 16 vCPUs (AMD EPYC, Intel Xeon).", "PBEsol single points without a core hole and with each, in VASP, from a semilocal warm-up, 4 runs (120 atoms): 311 to 624 s each on 16 vCPUs (AMD EPYC, Intel Xeon).", "PBEsol single point without a core hole, in VASP, from a semilocal warm-up (120 atoms): 175 s on 16 vCPUs (AMD EPYC)."]}